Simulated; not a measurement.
{"material": "amorphous Zr₀.₇Ti₀.₃O₁.₂₂N₀.₅₂ on monolayer WSe₂", "family": "amorphous insulators on monolayer channels", "design": {"channel": "WSe2", "host": "Zr", "guest": "Ti", "share": 0.3, "nitrogen": 0.3}, "what": "one periodic stack of amorphous Zr₀.₇Ti₀.₃O₁.₂₂N₀.₅₂ and monolayer WSe₂, with two interfaces", "formula": "Ti13W12Zr31H8N24O56Se24", "method": "A stack is periodic, with one perfect trigonal prismatic sheet of 12 formula units between the two faces of a film of the insulator. The film was melted and quenched alone by the learned potential PET-MAD, with every mass set to 25 u, and four hydrogens on each face, which extra anions balance (two H₂O in an oxide). Restraints kept it within 21 Å, the anions apart, and each hydrogen on an anion near its face. That potential, with D3's dispersion, laid the sheet on the film and set the stack's height. Then r²SCAN+rVV10 relaxed its atoms for up to about eight steps at Γ, and r²SCAN at one other k-point lined up the sheet and the film's middle by the potentials at their atoms. The insulator's edges are medians over 6 cells of the glass alone, which PET-MAD quenched and r²SCAN relaxed. They are from PBE0 with 1/ε∞ of exact exchange, in one snapshot of PET-MAD's zero-point and 300 K vibrations. The sheet is cut from the 2H crystal, as r²SCAN+rVV10 relaxes that. Its edges are the free sheet's in HSE06, each moved as spin–orbit coupling moves r²SCAN's. The code is our DFT code, but for the crystal, the spin–orbit shifts and the glass's ε∞, which are VASP's.", "check_against_measurements": {"summary": "This method failed its check, against 20 barriers for holes by photoemission on MoS₂ and WS₂ of one or more layers. A change of insulator was 1.31 eV off (root mean square), where 0.5 was allowed and predicting no change gives 1.28. The values were 1.0 eV off, and the worst, one each of TiO₂ and ZnO, 2.5 eV. Three changes of channel on silica were 0.95 eV off, against 0.57. Six conduction edges by internal photoemission were from 0.4 eV too low to 1.4 eV too high. These figures are from before hydrogen was tethered to the anions in the melt. The channel's gap, which the barrier for electrons subtracts, is unchecked, as are the density, the permittivity and the bonds.", "properties": {}}, "caveats": ["The barriers rest on the dipoles of the film's faces, which the potential and the assumed amount of hydrogen set, and the standard errors leave that out. The potential feels no long-range field, and nothing keeps a film unpolarised. So a stack's barriers are for the film's middle, between faces whose own can differ by 2 eV. An insulator that is grown on a sheet may meet it quite differently, and its screening of the sheet's gap isn't included.", "A stack has a gap if r²SCAN gives it over 0.3 eV at its one k-point. The others are averaged in, and the mean is unsound if they are the majority.", "By our own rule, a cell is partly crystallised if its cations' strongest Bragg peak is over half a perfect crystal's. Glassy ones have 0.15 to 0.4 of it, and some lie between.", "The hybrid's gaps of these glasses can miss those of real films by about 2 eV either way. Silica's is 9.9 eV against a measured 8.9 (Afanas'ev and Stesmans, 2000).", "The quick quench leaves defects in some films, such as molecules of water, or silicon with under four anions."], "this_stack": {"electron_barrier_ev": 0.253, "hole_barrier_ev": 1.7, "r2scan_gap_at_one_k_point_ev": 1.796}, "mean_of_all_stacks": {"electron_barrier_ev": 0.474, "hole_barrier_ev": 1.478, "percent_with_a_gap": 100.0}, "partly_crystallised": false, "strongest_bragg_peak_of_the_cations": 0.21, "closest_pair_across_without_hydrogen": {"atoms": "Se–O", "angstrom": 2.95}, "hydrogens_on_no_anion": 0, "oxygens_with_two_or_more_hydrogens": 0, "quench_ps": 14.4, "structure_from_learned_potential": {"lattice_angstrom": [[11.424, 0.0, 0.0], [-5.712, 9.894, 0.0], [0.0, 0.0, 22.949]], "sites_fractional": [["W", 0.1476, 0.6724, 0.0604], ["Se", 0.8152, 0.3407, 0.9865], ["Se", 0.8131, 0.3386, 0.132], ["W", 0.3141, 0.0068, 0.0593], ["Se", 0.9816, 0.6722, 0.989], ["Se", 0.9809, 0.6724, 0.1331], ["W", 0.1474, 0.1736, 0.0602], ["Se", 0.8133, 0.8395, 0.9892], ["Se", 0.8138, 0.8402, 0.133], ["W", 0.3141, 0.5065, 0.0598], ["Se", 0.9802, 0.1723, 0.9875], ["Se", 0.9806, 0.1732, 0.1325], ["W", 0.4813, 0.8399, 0.0596], ["Se", 0.1473, 0.5064, 0.9872], ["Se", 0.1465, 0.5044, 0.132], ["W", 0.4807, 0.3416, 0.0589], ["Se", 0.146, 0.0049, 0.9881], ["Se", 0.1483, 0.0071, 0.1326], ["W", 0.6463, 0.6728, 0.0606], ["Se", 0.313, 0.3397, 0.9872], ["Se", 0.3146, 0.3406, 0.1321], ["W", 0.8134, 0.0069, 0.0603], ["Se", 0.4805, 0.6725, 0.9875], ["Se", 0.4798, 0.6735, 0.1326], ["W", 0.6482, 0.1732, 0.0586], ["Se", 0.3137, 0.8388, 0.9873], ["Se", 0.3155, 0.842, 0.1318], ["W", 0.8141, 0.5059, 0.0602], ["Se", 0.4807, 0.1736, 0.9865], ["Se", 0.4807, 0.1754, 0.1298], ["W", 0.9806, 0.8389, 0.0609], ["Se", 0.649, 0.5083, 0.9874], ["Se", 0.6467, 0.5058, 0.1325], ["W", 0.9799, 0.339, 0.0596], ["Se", 0.6478, 0.0055, 0.9865], ["Se", 0.6471, 0.0072, 0.1321], ["Zr", 0.1087, 0.6443, 0.3334], ["Zr", 0.0666, 0.3193, 0.6749], ["Zr", 0.5952, 0.376, 0.7667], ["Zr", 0.9761, 0.2779, 0.3341], ["O", 0.0371, 0.6852, 0.6167], ["N", 0.0857, 0.5966, 0.5167], ["N", 0.2543, 0.4412, 0.7486], ["N", 0.2393, 0.6482, 0.3946], ["Ti", 0.8909, 0.5219, 0.5295], ["Ti", 0.2923, 0.0884, 0.7352], ["Ti", 0.1488, 0.5336, 0.7705], ["O", 0.9056, 0.3126, 0.4848], ["O", 0.952, 0.7981, 0.8849], ["Zr", 0.0441, 0.9134, 0.8169], ["O", 0.0862, 0.02, 0.3063], ["O", 0.9243, 0.6457, 0.3366], ["O", 0.6296, 0.436, 0.3079], ["Zr", 0.7168, 0.0854, 0.6387], ["Zr", 0.3915, 0.9879, 0.632], ["N", 0.3782, 0.2809, 0.7565], ["N", 0.0982, 0.3017, 0.4097], ["O", 0.5952, 0.1696, 0.6222], ["O", 0.6647, 0.2648, 0.7982], ["Zr", 0.1721, 0.6133, 0.6127], ["O", 0.3705, 0.3865, 0.3791], ["N", 0.0081, 0.4231, 0.813], ["O", 0.2806, 0.4764, 0.4861], ["N", 0.9303, 0.1223, 0.6302], ["O", 0.9774, 0.1989, 0.7453], ["O", 0.0905, 0.513, 0.6899], ["Zr", 0.2851, 0.972, 0.3947], ["O", 0.78, 0.0912, 0.8324], ["O", 0.355, 0.422, 0.8483], ["O", 0.5824, 0.2228, 0.4949], ["N", 0.2576, 0.9629, 0.8029], ["Zr", 0.442, 0.7596, 0.3124], ["O", 0.3695, 0.1156, 0.5689], ["Zr", 0.7286, 0.8959, 0.3847], ["O", 0.516, 0.7128, 0.3848], ["O", 0.8217, 0.2196, 0.273], ["O", 0.4172, 0.9085, 0.3654], ["O", 0.6448, 0.55, 0.8073], ["O", 0.0856, 0.8715, 0.4386], ["N", 0.7346, 0.0842, 0.5458], ["Ti", 0.6824, 0.1149, 0.3175], ["O", 0.6273, 0.9207, 0.3078], ["O", 0.8007, 0.4789, 0.4588], ["O", 0.2507, 0.7022, 0.8071], ["O", 0.4734, 0.7657, 0.7471], ["Zr", 0.2299, 0.2096, 0.3217], ["N", 0.5389, 0.1103, 0.2573], ["Zr", 0.1338, 0.7996, 0.5223], ["Zr", 0.4124, 0.7982, 0.444], ["O", 0.7109, 0.7718, 0.467], ["O", 0.2055, 0.1268, 0.4191], ["O", 0.4304, 0.0496, 0.7174], ["Zr", 0.7057, 0.1734, 0.4608], ["N", 0.2432, 0.6723, 0.2605], ["Ti", 0.2399, 0.2968, 0.799], ["O", 0.1322, 0.1363, 0.8535], ["N", 0.6669, 0.2412, 0.3666], ["N", 0.369, 0.5866, 0.623], ["N", 0.8859, 0.6894, 0.5256], ["O", 0.4788, 0.7469, 0.5163], ["O", 0.5265, 0.9145, 0.6332], ["O", 0.5833, 0.5081, 0.5214], ["Zr", 0.9563, 0.1994, 0.5459], ["Zr", 0.8698, 0.8302, 0.5781], ["Zr", 0.6686, 0.9105, 0.7987], ["N", 0.6205, 0.9565, 0.448], ["N", 0.568, 0.603, 0.7093], ["Zr", 0.5353, 0.747, 0.6656], ["O", 0.4658, 0.612, 0.2796], ["Ti", 0.7247, 0.3633, 0.6606], ["Zr", 0.7819, 0.4554, 0.3704], ["N", 0.0076, 0.7607, 0.7544], ["Ti", 0.7259, 0.6205, 0.4753], ["O", 0.2802, 0.8157, 0.5778], ["O", 0.0685, 0.3912, 0.5903], ["N", 0.5483, 0.3497, 0.6642], ["Zr", 0.4321, 0.5565, 0.544], ["N", 0.9765, 0.4494, 0.3663], ["O", 0.2034, 0.2573, 0.6585], ["Zr", 0.547, 0.3075, 0.5658], ["O", 0.8138, 0.2644, 0.6907], ["Ti", 0.6749, 0.9057, 0.5182], ["N", 0.9032, 0.8257, 0.6642], ["Ti", 0.0505, 0.0167, 0.4717], ["O", 0.9294, 0.9632, 0.4086], ["Ti", 0.3436, 0.8539, 0.7659], ["Ti", 0.513, 0.25, 0.3002], ["N", 0.7654, 0.4206, 0.5858], ["Zr", 0.8001, 0.6899, 0.741], ["Zr", 0.8432, 0.2591, 0.7862], ["Ti", 0.2328, 0.3042, 0.4476], ["O", 0.5122, 0.9672, 0.8093], ["O", 0.388, 0.1491, 0.3534], ["N", 0.8421, 0.8721, 0.782], ["Zr", 0.1004, 0.4777, 0.4449], ["O", 0.5771, 0.7449, 0.8476], ["O", 0.1293, 0.2942, 0.2884], ["O", 0.7196, 0.9602, 0.7073], ["O", 0.776, 0.494, 0.7206], ["O", 0.3824, 0.2701, 0.2639], ["O", 0.3137, 0.8963, 0.471], ["O", 0.3838, 0.3541, 0.58], ["O", 0.1635, 0.8457, 0.3342], ["O", 0.2588, 0.7954, 0.6905], ["O", 0.0818, 0.9479, 0.5492], ["O", 0.6734, 0.7887, 0.5896], ["O", 0.7785, 0.7871, 0.3309], ["O", 0.1126, 0.066, 0.7509], ["Ti", 0.0756, 0.8096, 0.6795], ["Zr", 0.9289, 0.0087, 0.7101], ["Zr", 0.4766, 0.5895, 0.7965], ["O", 0.6806, 0.5661, 0.3997], ["O", 0.8147, 0.1103, 0.3738], ["Zr", 0.5313, 0.541, 0.3423], ["Zr", 0.406, 0.4165, 0.6744], ["N", 0.2085, 0.0001, 0.6599], ["N", 0.1313, 0.1887, 0.5161], ["O", 0.8834, 0.9823, 0.519], ["Zr", 0.2156, 0.1426, 0.5923], ["Zr", 0.9736, 0.8502, 0.3498], ["H", 0.4451, 0.0285, 0.2511], ["H", 0.5843, 0.1347, 0.2174], ["H", 0.2393, 0.5909, 0.2401], ["H", 0.2383, 0.7304, 0.2276], ["H", 0.3221, 0.0197, 0.8358], ["H", 0.8575, 0.7401, 0.8926], ["H", 0.131, 0.1591, 0.8939], ["H", 0.5481, 0.0645, 0.8096]]}, "structure_after_r2scan": {"lattice_angstrom": [[11.424, 0.0, 0.0], [-5.712, 9.894, 0.0], [0.0, 0.0, 22.949]], "sites_fractional": [["W", 0.0818, 0.637, 0.0583], ["Se", 0.7497, 0.3053, 0.9853], ["Se", 0.7492, 0.3045, 0.1304], ["W", 0.2494, 0.9725, 0.0576], ["Se", 0.9149, 0.6363, 0.9863], ["Se", 0.9156, 0.6377, 0.1316], ["W", 0.0826, 0.1389, 0.0588], ["Se", 0.7496, 0.8044, 0.9855], ["Se", 0.7489, 0.8047, 0.1312], ["W", 0.2489, 0.472, 0.0582], ["Se", 0.9165, 0.1386, 0.9852], ["Se", 0.9157, 0.1379, 0.1315], ["W", 0.4159, 0.8045, 0.057], ["Se", 0.0823, 0.4714, 0.9851], ["Se", 0.0822, 0.4708, 0.1313], ["W", 0.4161, 0.3057, 0.058], ["Se", 0.082, 0.9718, 0.9862], ["Se", 0.083, 0.9717, 0.1312], ["W", 0.5823, 0.6382, 0.058], ["Se", 0.2491, 0.3058, 0.9859], ["Se", 0.2499, 0.3057, 0.1314], ["W", 0.75, 0.9716, 0.0579], ["Se", 0.4156, 0.6374, 0.9846], ["Se", 0.416, 0.6389, 0.1305], ["W", 0.5821, 0.1376, 0.0574], ["Se", 0.2479, 0.8042, 0.9848], ["Se", 0.2499, 0.8063, 0.1295], ["W", 0.7483, 0.4712, 0.0586], ["Se", 0.416, 0.1389, 0.9845], ["Se", 0.4153, 0.1386, 0.13], ["W", 0.9157, 0.8042, 0.0585], ["Se", 0.583, 0.472, 0.985], ["Se", 0.5816, 0.4717, 0.1313], ["W", 0.9164, 0.3046, 0.0583], ["Se", 0.5833, 0.9713, 0.9845], ["Se", 0.5821, 0.97, 0.13], ["Zr", 0.1273, 0.6533, 0.3359], ["Zr", 0.0813, 0.3283, 0.6758], ["Zr", 0.6088, 0.3854, 0.7665], ["Zr", 0.9995, 0.2899, 0.332], ["O", 0.0521, 0.6909, 0.6185], ["N", 0.1037, 0.6067, 0.5197], ["N", 0.2687, 0.4492, 0.747], ["N", 0.2476, 0.6573, 0.4012], ["Ti", 0.9111, 0.5406, 0.5344], ["Ti", 0.3053, 0.096, 0.737], ["Ti", 0.1678, 0.5478, 0.7691], ["O", 0.9242, 0.3129, 0.4842], ["O", 0.9425, 0.7962, 0.881], ["Zr", 0.058, 0.9254, 0.8211], ["O", 0.1033, 0.0327, 0.308], ["O", 0.9426, 0.6537, 0.3408], ["O", 0.6556, 0.448, 0.3077], ["Zr", 0.7321, 0.0913, 0.6398], ["Zr", 0.4091, 0.9989, 0.6337], ["N", 0.3902, 0.2883, 0.7567], ["N", 0.1231, 0.3135, 0.407], ["O", 0.6151, 0.1793, 0.6244], ["O", 0.6821, 0.2741, 0.7946], ["Zr", 0.1887, 0.6207, 0.6114], ["O", 0.3949, 0.4011, 0.3764], ["N", 0.0277, 0.4346, 0.8107], ["O", 0.2979, 0.483, 0.4868], ["N", 0.945, 0.1254, 0.6308], ["O", 0.9986, 0.2076, 0.7473], ["O", 0.1081, 0.5228, 0.6887], ["Zr", 0.3038, 0.9813, 0.3925], ["O", 0.7973, 0.1016, 0.834], ["O", 0.3669, 0.4306, 0.8483], ["O", 0.6036, 0.2373, 0.4976], ["N", 0.2713, 0.9705, 0.8058], ["Zr", 0.4701, 0.7742, 0.3072], ["O", 0.389, 0.1267, 0.5706], ["Zr", 0.7481, 0.9078, 0.3843], ["O", 0.5315, 0.7251, 0.3823], ["O", 0.8448, 0.2422, 0.2723], ["O", 0.432, 0.9115, 0.3628], ["O", 0.6601, 0.5592, 0.8087], ["O", 0.1055, 0.8829, 0.4372], ["N", 0.749, 0.0909, 0.5467], ["Ti", 0.7073, 0.1312, 0.3159], ["O", 0.6524, 0.9364, 0.3059], ["O", 0.8282, 0.4914, 0.4619], ["O", 0.271, 0.7116, 0.8082], ["O", 0.4942, 0.7733, 0.7497], ["Zr", 0.252, 0.2229, 0.3203], ["N", 0.565, 0.1289, 0.2546], ["Zr", 0.1577, 0.8135, 0.5207], ["Zr", 0.4304, 0.8069, 0.4416], ["O", 0.7254, 0.7779, 0.466], ["O", 0.2276, 0.1389, 0.4186], ["O", 0.4444, 0.0587, 0.7194], ["Zr", 0.7224, 0.1836, 0.463], ["N", 0.2612, 0.671, 0.2634], ["Ti", 0.2515, 0.3069, 0.7989], ["O", 0.1418, 0.1422, 0.8546], ["N", 0.6846, 0.2483, 0.3679], ["N", 0.3851, 0.5978, 0.6235], ["N", 0.9044, 0.7042, 0.5268], ["O", 0.4947, 0.7568, 0.5151], ["O", 0.541, 0.9224, 0.6368], ["O", 0.6035, 0.5206, 0.5247], ["Zr", 0.9735, 0.2049, 0.5465], ["Zr", 0.8885, 0.8437, 0.5803], ["Zr", 0.6856, 0.9194, 0.8014], ["N", 0.6425, 0.9682, 0.4469], ["N", 0.5806, 0.6066, 0.7107], ["Zr", 0.5534, 0.7552, 0.6679], ["O", 0.5005, 0.631, 0.2762], ["Ti", 0.7436, 0.3703, 0.6629], ["Zr", 0.8012, 0.4643, 0.3734], ["N", 0.0246, 0.771, 0.7559], ["Ti", 0.7436, 0.63, 0.4766], ["O", 0.2969, 0.8279, 0.5789], ["O", 0.084, 0.3956, 0.5901], ["N", 0.5635, 0.3555, 0.6662], ["Zr", 0.4498, 0.5671, 0.5448], ["N", 0.9954, 0.4567, 0.3677], ["O", 0.2157, 0.2638, 0.6583], ["Zr", 0.5638, 0.3196, 0.5692], ["O", 0.8374, 0.2736, 0.6908], ["Ti", 0.6908, 0.9147, 0.518], ["N", 0.9191, 0.8327, 0.6661], ["Ti", 0.0695, 0.028, 0.4714], ["O", 0.9481, 0.9741, 0.408], ["Ti", 0.3596, 0.8672, 0.7689], ["Ti", 0.5344, 0.2635, 0.299], ["N", 0.7827, 0.4319, 0.5888], ["Zr", 0.8188, 0.6998, 0.7435], ["Zr", 0.8612, 0.267, 0.7866], ["Ti", 0.2572, 0.3166, 0.4452], ["O", 0.5298, 0.9782, 0.8108], ["O", 0.4046, 0.1559, 0.3498], ["N", 0.8571, 0.8823, 0.7824], ["Zr", 0.115, 0.4826, 0.4472], ["O", 0.5948, 0.7544, 0.8508], ["O", 0.1532, 0.3085, 0.2862], ["O", 0.7368, 0.9714, 0.7095], ["O", 0.7913, 0.5036, 0.721], ["O", 0.4063, 0.2862, 0.2627], ["O", 0.3372, 0.9112, 0.4699], ["O", 0.4014, 0.3654, 0.5819], ["O", 0.179, 0.8547, 0.3326], ["O", 0.2735, 0.8076, 0.6942], ["O", 0.1016, 0.9578, 0.5485], ["O", 0.691, 0.8013, 0.5905], ["O", 0.7883, 0.7838, 0.3349], ["O", 0.1274, 0.0718, 0.7527], ["Ti", 0.0931, 0.8165, 0.6812], ["Zr", 0.9455, 0.0176, 0.7113], ["Zr", 0.4941, 0.6003, 0.799], ["O", 0.6912, 0.5611, 0.4033], ["O", 0.8388, 0.1206, 0.3698], ["Zr", 0.5614, 0.5572, 0.3399], ["Zr", 0.419, 0.4233, 0.6756], ["N", 0.2244, 0.0097, 0.6606], ["N", 0.1503, 0.1974, 0.515], ["O", 0.9003, 0.9914, 0.518], ["Zr", 0.233, 0.1516, 0.5928], ["Zr", 0.992, 0.8592, 0.3503], ["H", 0.4724, 0.0486, 0.2455], ["H", 0.6167, 0.1594, 0.2162], ["H", 0.2554, 0.5844, 0.2475], ["H", 0.2477, 0.7171, 0.2279], ["H", 0.3343, 0.0252, 0.8394], ["H", 0.8455, 0.7459, 0.8848], ["H", 0.1428, 0.1662, 0.8951], ["H", 0.5666, 0.0758, 0.8116]]}, "definitions": "The barrier for holes is the channel's valence edge less the insulator's, and that for electrons is the insulator's conduction edge less the channel's. By our own rule, the glass's valence edge passes over one filled level for every 20 anions, which in oxides usually puts it 0.2 to 0.7 eV under the highest, and with nitrogen can put it further. Its conduction edge passes over up to as many empty levels that are spread over fewer than ten atoms.", "run_times": ["r²SCAN and HSE06 on the channel in our DFT code, 2 runs (3 to 12 atoms): 24 to 45 s each on 16 vCPUs (AMD EPYC, Intel Xeon).", "melt, quench and vibrations of the glass with PET-MAD, 6 runs (104 atoms): 1,508 to 2,267 s each on 4 vCPUs (AMD EPYC).", "r²SCAN relaxation of the glass in our DFT code, 6 runs (104 atoms): 190 to 417 s each on 16 vCPUs (AMD EPYC).", "levels of the glass in our DFT code, once with HSE06 and twice with dielectric-dependent PBE0, 6 runs (104 atoms): 248 to 750 s each on 16 vCPUs (AMD EPYC).", "melt and quench of the film with PET-MAD, 16 runs (132 atoms): 937 to 2,242 s each on 4 vCPUs (AMD EPYC, Intel Xeon).", "relaxation of the sheet on the film with PET-MAD and D3, 16 runs (168 atoms): 488 to 747 s each on 4 vCPUs (AMD EPYC).", "r²SCAN+rVV10 relaxation of the stack in our DFT code, 16 runs (168 atoms): 100 to 163 s each on 16 vCPUs (AMD EPYC)."]}